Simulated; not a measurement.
{"series": "Knocking H, kicked with any ligands of its own, off Si(100)-(2×1), with one H on each dimer atom, along the normal, after a modification (4 in the cell, or 3.4 per nm²)", "what_changes": "the modifier, and with it the site", "about": "These values are gathered from the members' own records, and the series may have further members that aren't given here. A pair of members is compared in the methods that have both. The methods disagree on it if two put it in opposite orders, each by more than any stated margin, and it's otherwise too close to tell if one is within that margin. Signs are counted likewise. A percentage is null where the mean size is within the margin. Agreement between methods doesn't show that they're right.", "quantities": [{"quantity": "the least kick that takes it off, in eV", "methods_and_checks": ["Molecular dynamics in r²SCAN in VASP, on few k-points, with each threshold found to within 3%. Where surfaces are compared, each has one site, chosen for its few bonds to the host, and beside a foreign atom if any is. It needn't be the easiest site. A group's atoms all get the same velocity, and the threshold for a recoil of just one of them could be quite different. A sample was searched again in other functionals. Three thresholds in r²SCAN were checked against electron-beam damage. A threshold's largest part is the energy to free an atom, which was checked by 24 elements' cohesive energies, without zero-point or spin–orbit terms. In r²SCAN those are a mean of 0.36 eV (6%) off, and the differences between elements 0.51 eV (25%), of which 94% have the right sign. The three thresholds meet the marks that were set beforehand, but those differences miss theirs, of 20%, so a comparison between elemental solids is rough."], "members": [{"member": "added HCl: H from atom 64, with 1 bond to Si", "r²SCAN": 3.61}, {"member": "added HF: H from atom 84, with 1 bond to Si", "r²SCAN": 3.61}]}, {"quantity": "the frozen removal energy, in eV", "methods_and_checks": ["In VASP, on few k-points. The energy to take the kicked atoms far away with every atom frozen, theirs and the slab's, as single points on the r²SCAN structure. The slab and the free atoms are each neutral, and each the lowest that a few starting spins led to. The other methods start from r²SCAN's electronic states, and only rVV10 has long-range dispersion. Nothing relaxes, so it's more than a desorption energy. It can't be measured."], "members": [{"member": "added HCl: H from atom 64, with 1 bond to Si", "r²SCAN": 3.5, "r²SCAN+rVV10": 3.51, "PBEsol": 3.5, "RPBE": 3.32, "HSE06": 3.48}, {"member": "added HF: H from atom 84, with 1 bond to Si", "r²SCAN": 3.5, "r²SCAN+rVV10": 3.52, "PBEsol": 3.51, "RPBE": 3.34, "HSE06": 3.49}], "agreement": {"margin": 0.1, "all methods": {"on_each_member's_sign": {"agree": 2, "disagree": 0}, "on_each_pair's_order": {"agree": 0, "disagree": 0, "too_close_to_tell": 1}}, "r²SCAN+rVV10 against r²SCAN": {"on_each_member's_sign": {"agree": 2, "disagree": 0}, "on_each_pair's_order": {"agree": 0, "disagree": 0, "too_close_to_tell": 1}, "mean_difference": 0.015, "mean_absolute_difference_as_percent_of_the_mean_size": 0.4, "mean_absolute_difference_in_changes_between_members_as_percent_of_their_mean_size": null}, "PBEsol against r²SCAN": {"on_each_member's_sign": {"agree": 2, "disagree": 0}, "on_each_pair's_order": {"agree": 0, "disagree": 0, "too_close_to_tell": 1}, "mean_difference": 0.005, "mean_absolute_difference_as_percent_of_the_mean_size": 0.1, "mean_absolute_difference_in_changes_between_members_as_percent_of_their_mean_size": null}, "RPBE against r²SCAN": {"on_each_member's_sign": {"agree": 2, "disagree": 0}, "on_each_pair's_order": {"agree": 0, "disagree": 0, "too_close_to_tell": 1}, "mean_difference": -0.17, "mean_absolute_difference_as_percent_of_the_mean_size": 4.9, "mean_absolute_difference_in_changes_between_members_as_percent_of_their_mean_size": null}, "HSE06 against r²SCAN": {"on_each_member's_sign": {"agree": 2, "disagree": 0}, "on_each_pair's_order": {"agree": 0, "disagree": 0, "too_close_to_tell": 1}, "mean_difference": -0.015, "mean_absolute_difference_as_percent_of_the_mean_size": 0.4, "mean_absolute_difference_in_changes_between_members_as_percent_of_their_mean_size": null}}}]}